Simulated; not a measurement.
{"formula": "Ca2CuIn3", "space_group": "Cm", "property": "electric field gradients and quadrupole couplings", "method": {"name": "r²SCAN", "program": "dft", "known_error": "In our tests on 74 crystals, 83 quadrupole couplings of various elements lay typically 10% from the measured ones, and within 25% four times in five, though small ones can be far off."}, "notes": ["The gradients are for atoms at rest. Vzz is the tensor's principal value of largest size. A coupling is the size of eQVzz/h, for the isotope's tabulated quadrupole moment Q (Stone, IAEA, INDC(NDS)-0833, 2021). A site's number counts its element's sites in the structure's order.", "Spin–orbit coupling is left out, which can move the gradients at and beside In. In our tests it moved some heavy elements' by next to nothing, and Bi's in Bi₂Se₃ by over half."], "structure": {"cell": {"a": 11.124, "b": 4.737, "c": 7.537, "beta": 131.74}, "sites": [["Ca", "2a", 0, 0, 0], ["Ca", "2a", 0.0902, 0, 0.5846], ["Cu", "2a", 0.3714, 0, 0.5608], ["In", "2a", 0.3797, 0, 0.1967], ["In", "2a", 0.6809, 0, 0.9619], ["In", "2a", 0.7244, 0, 0.4172]], "relaxed_in": "r²SCAN", "starting_structure": "a calculated one from the Materials Project"}, "values": {"sites": {"Ca1": {"Vzz_1e21_V_per_m2": -0.38, "asymmetry": 0.25, "isotope": "43Ca", "quadrupole_coupling_size_MHz": 0.374, "highest_NQR_line_MHz": 0.08}, "Ca2": {"Vzz_1e21_V_per_m2": 1.05, "asymmetry": 0.39, "isotope": "43Ca", "quadrupole_coupling_size_MHz": 1.04, "highest_NQR_line_MHz": 0.219}, "Cu": {"Vzz_1e21_V_per_m2": 2.27, "asymmetry": 0.01, "Vzz_axis": "along c (towards a neighbouring In)", "isotope": "63Cu", "quadrupole_coupling_size_MHz": 12.1, "highest_NQR_line_MHz": 6.03}, "In1": {"Vzz_1e21_V_per_m2": 5.94, "asymmetry": 0.32, "isotope": "115In", "quadrupole_coupling_size_MHz": 111, "highest_NQR_line_MHz": 18.3}, "In2": {"Vzz_1e21_V_per_m2": 7.55, "asymmetry": 0.62, "isotope": "115In", "quadrupole_coupling_size_MHz": 141, "highest_NQR_line_MHz": 22.7}, "In3": {"Vzz_1e21_V_per_m2": 12.6, "asymmetry": 0.72, "isotope": "115In", "quadrupole_coupling_size_MHz": 235, "highest_NQR_line_MHz": 37.5}}}, "ground_state": {"method": "r²SCAN", "program": "dft", "energy_above_hull_meV_per_atom": 39, "magnetic_order": "none"}, "notes_on_the_results": {"notes": ["By Löwdin's projections, Cu's d orbitals hold 9.75 electrons, and dxy + dx²−y² − (dxz + dyz)/2 − dz² is −0.02, with z along the axis of Vzz. These counts move charge from anions to cations, so they compare only between sites with like neighbours, and to about 0.03 electron. A positive imbalance makes Vzz more positive, but uneven p orbitals, which aren't counted, often outweigh it.", "At Ca1, Ca2, In1, In2 and In3, a coarser mesh of k-points may change the gradient by up to a quarter, or by 0.04 × 10²¹ V/m² where it is small."]}, "run_times": {"this_property": ["r²SCAN single point with electric field gradients, 2 runs (6 atoms): 19 s (1,296 k-points) and 47 s (2,808 k-points) on 16 vCPUs (AMD EPYC).", "r²SCAN single point (6 atoms, 576 k-points): 43 s on 4 vCPUs (AMD EPYC).", "Together these used 20 vCPU-minutes."]}}